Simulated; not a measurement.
{"formula": "Co2(CO3)Cl2", "space_group": "P2_1/m", "property": "refractive index and optical absorption", "method": {"name": "r²SCAN+U+rVV10 by independent particles, moved to HSE06's gap, without excitons, local fields, phonons or spin–orbit coupling", "program": "dft", "known_error": "We have no test on magnets, and in our tests on 54 other crystals with direct gaps over 1.2 eV, it missed the refractive index measured below the gap by 3% on average."}, "notes": ["In a magnet one shift for all transitions is crude, and those within an ion's own shell, which colour many such crystals, are missing. Local fields would lower the index and the absorption most for light polarised perpendicular to its layers. In our tests on four layered semiconductors, that index less the one within the layers was 0.2 to 0.6 too high, so a large birefringence may be half the real one, and a small one many times too small or of the wrong sign.", "The onsets share the error of HSE06's gap. In our tests on 44 magnetic insulators of 3d metals, HSE06 missed the measured gap, mostly an edge of absorption, by 0.7 eV on average, and was usually too wide.", "The remaining notes are on the crystal's structure and ground state.", "In our tests on oxides, the gap in r²SCAN with a U missed measured ones by 0.5 eV on average, and was about as often too wide as too narrow.", "r²SCAN+U+rVV10 can choose the wrong magnetic order, or give one to a crystal that really has none."], "structure": {"cell": {"a": 4.761, "b": 5.947, "c": 8.343, "beta": 101.28}, "sites": [["Co", "2a", 0, 0, 0], ["Co", "2e", 0.2815, 0.25, 0.7213], ["C", "2e", 0.5553, 0.25, 0.1334], ["O", "2e", 0.2796, 0.25, 0.0954], ["O", "4f", 0.3058, 0.5631, 0.8528], ["Cl", "2e", 0.244, 0.25, 0.4575], ["Cl", "2e", 0.8056, 0.25, 0.7801]], "relaxed_in": "r²SCAN+U+rVV10 (U = 2.3 eV on Co)", "starting_structure": "a calculated one from the Open Quantum Materials Database"}, "values": {"refractive_index_at_long_wavelengths": 1.84, "electronic_permittivity": 3.4, "refractive_index_at_589_nm": 1.88, "refractive_index_at_589_nm_by_polarisation": {"along b": 1.85, "nearly perpendicular to the ab plane": 1.9, "at 7° from a": 1.91}, "birefringence_at_long_wavelengths": 0.049, "birefringence_at_589_nm": 0.054, "abbe_number": 28, "onset_of_direct_absorption_at_1_per_μm_eV": 3.37, "onset_above_band_gap_eV": 0.03, "onset_of_direct_absorption_at_10_per_μm_eV": 4.64, "direct_absorption_at_589_nm_per_μm": 0, "efficiency_of_an_ideal_solar_cell_0.5_μm_thick_by_direct_absorption_percent": 1.5}, "ground_state": {"method": "r²SCAN+U+rVV10", "program": "dft", "energy_above_hull_meV_per_atom": 163, "magnetic_order": "antiferromagnetic"}, "notes_on_the_results": {"notes": ["Every transition is moved up by 1.09 eV, which makes the least direct gap 3.36 eV, as in HSE06. That is also its band gap, to within 0.02 eV.", "The transition across r²SCAN+U+rVV10's least direct gap is forbidden or nearly so: its Kane energy 2|p|²/m is under 0.01 eV. No transition at that point up to 3.0 eV higher has a mean Kane energy of 1 eV.", "Some polarisation reaches 1 per μm at 3.36 eV, and at 3.67 eV all of them do, a spread of 0.31 eV. The first polarisation lies at 27° from c and the last at 32° from a, 84° apart. In between, the strongest absorption falls back to 1.7 per μm, at 3.54 eV.", "Up to 10 eV, the mean ε₂, smoothed by 0.1 eV, has peaks of 1.1 at 4.9 eV, 2.3 at 8.0 eV and 3.0 at 8.9 eV.", "The remaining notes are on the crystal's structure and ground state.", "Started from a learned potential's guess instead, DFT relaxes the crystal into another form, with space group P2_1/m and 14.49 Å³ per atom, which is 6 meV per atom lower.", "Another structure of this formula, one from OQMD in space group P2_1/m too, with much the same sites, lies 6 meV per atom below the crystal."]}, "run_times": {"this_property": ["HSE06 single point with band energies (32 atoms, 18 k-points, bands at 8 k-points, spin-polarised): 3.0 min on 16 vCPUs (Intel Xeon).", "r²SCAN+U+rVV10 single point with independent-particle optics (32 atoms, 100 k-points, 50-point k-mesh for the optics, 278 bands, k·p interpolation between the k-points, spin-polarised): 1.7 min on 16 vCPUs (Intel Xeon).", "r²SCAN+U+rVV10 single point with independent-particle optics (32 atoms, 100 k-points, 1 k-point for the optics, 86 empty bands, spin-polarised): 1.9 min on 16 vCPUs (Intel Xeon).", "Together these used 1.7 vCPU-hours."]}}